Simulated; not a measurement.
{"formula": "BaLaFeO4", "space_group": "Pnma", "property": "magnetic ground state among collinear orders", "method": {"name": "r²SCAN+U (U = 2.5 eV on Fe)", "program": "dft", "known_error": "On oxides and halides with a U in our tests, it told rightly whether a magnet has a net moment or is an antiferromagnet in 158 of 184, missed measured ordered moments by 0.3 μB on average, and gave an order to 10 of 11 that really have none. Its competing phases and elements may have used any of our builds. Put on one zero, their energies agreed within 0.13 meV per atom in nine of ten, but about one magnetic run in fifty ended in another state."}, "notes": ["The moments are spins alone, and a site's is that within a sphere whose radius is about 0.4 of its atom's shortest bond.", "A label such as O2 counts that element's sites, in the structure's order.", "In our tests on oxides, the gap in r²SCAN with a U missed measured ones by 0.5 eV on average, and was about as often too wide as too narrow."], "caution": "Some of these results are doubtful; see the notes after them.", "structure": {"cell": {"a": 7.045, "b": 5.817, "c": 10.254}, "sites": [["Ba", "4c", 0.1713, 0.25, 0.4216], ["La", "4c", 0.002, 0.25, 0.7927], ["Fe", "4c", 0.1875, 0.25, 0.0744], ["O", "4a", 0, 0, 0], ["O", "4c", 0.3514, 0.25, 0.9303], ["O", "8d", 0.2235, 0.5135, 0.6929]], "relaxed_in": "r²SCAN+U (U = 2.5 eV on Fe)", "starting_structure": "a guess, made by putting other elements into another crystal's structure, and relaxing or resizing it with learned potentials"}, "values": {"magnetic_order": "antiferromagnetic", "kind_of_order_is_decided_in_this_method": true, "net_moment_μB_per_formula_unit": 0.0, "site_moments_μB": {"Fe": [3.74, -3.74], "O2": [0.19, -0.19], "O3": [0.14, -0.14]}, "list_of_orders": [{"order": "the ground state's order (spins opposed in all of the Fe–Fe pairs at 4.21 Å and none at 5.04 Å)", "energy_meV_per_magnetic_atom": -66}, {"order": "spins opposed in all of the Fe–Fe pairs at 4.21 Å and all at 5.04 Å", "energy_meV_per_magnetic_atom": -64}, {"order": "spins opposed in all of the Fe–Fe pairs at 4.21 Å and half at 5.04 Å", "energy_meV_per_magnetic_atom": -63}, {"order": "spins opposed in none of the Fe–Fe pairs at 4.21 Å and all at 5.04 Å", "energy_meV_per_magnetic_atom": -4.5}, {"order": "parallel spins", "energy_meV_per_magnetic_atom": 0}]}, "ground_state": {"method": "r²SCAN+U", "program": "dft", "energy_above_hull_meV_per_atom": 2}, "notes_on_the_results": {"notes": ["By their coarse meshes of k-points, the list's energies can be several meV off.", "The crystal's relaxation began in space group P2_12_12_1 with 28 atoms in the primitive cell, and ended within 0.03 Å of the higher symmetry of space group Pnma.", "Spins are opposed in all of the Fe–Fe pairs at 4.21 Å and in none at 5.04 Å. The spins form alternating (010) layers, 2.9 Å apart. The pairs that O bridges at over 140° are Fe–O–Fe at 4.21 Å (180°), all opposed.", "This is the lowest state found from 19 collinear starts. The list's distances and energies, per Fe, are from rougher runs with fewer k-points, on one structure close to the final one. With the two compared states relaxed and with the full k-points, this state lies 54 meV per Fe below parallel spins. The list leaves out further states, from −3.7 up."]}}